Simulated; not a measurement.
{"material": "amorphous Ge₅₂Zr₂₅La₂₃ oxide", "family": "optical oxide films and glasses", "design": {"base": "Ge", "second": "La", "second_percent": 23, "third": "Zr", "third_percent": 25, "fourth": null, "fourth_percent": 0}, "nominal_atomic_percent": {"Ge": 18.02, "La": 7.97, "O": 65.34, "Zr": 8.67}, "method": "One cell of this glass, which learned potentials quenched from the melt and DFT then relaxed. One cell's values scatter about the glass's. Springs kept the hot anions from pairing. So fast a quench leaves more disorder than a real glass has, and the composition may really crystallise or unmix. VASP then calculated the cells in r²SCAN+rVV10 at one k-point, without spin. A cell counts as relaxed if no force is over 0.15 eV/Å. A learned potential proposes how the ions follow a strain or a field, and directions in which it slides are pinned. That can leave one cell's modulus a fifth too high. The moduli are Voigt's averages, an upper bound. Neighbours are counted within 1.32 times the cation's usual distance to its three nearest anions, and their means are over the cations. The mean bond length averages each kind of bond's median. The formation energy is from the elements' crystals and molecules, whose runs had their own cutoff and k-meshes, with no correction. The electrons' responses are plain r²SCAN's. The spectrum is of independent electrons on a finer mesh, with the empty bands raised by HSE06's shift. Tauc's line is fitted where α is 30,000 to 200,000 per cm, and no gap is given where it ends well below the cells' lowest transitions. The index is at 633 nm, from ε∞ in a finite field, with that spectrum's dispersion.", "check_against_measurements": {"summary": "Against measurements on dense films and bulk glasses of oxides and oxynitrides, this method's mean error, and its root-mean-square error in a change, were: density 1% low and 5% (45 cases); Young's modulus 18% low and 21% (29 cases); index 1% high and 3% (34 cases); dielectric constant κ 3% low and 37% (76 cases); Tauc gap 13% low and 23% (31 cases, and 1 with no value). Over amorphous materials of all sorts, they were 1% high and 2% for 50 bond lengths, and 1% high and 13% for 53 coordination numbers. No formation energy or thermal conductivity was compared.", "properties": {"density": {"bar": "met", "least_change_taken_as_resolved": "12%"}, "Young's modulus": {"bar": "missed, with an error in a change of 21% (23% among films), against a bar of 11% and 64% for predicting no change", "least_change_taken_as_resolved": "26%"}, "refractive index": {"bar": "missed, with an error in a change of 4.1% among films, against a bar of 3.5% and 19% for predicting no change", "least_change_taken_as_resolved": "7%"}, "dielectric constant κ": {"bar": "missed, with an error in a change of 37% (45% among films), against a bar of 15% and 90% for predicting no change", "least_change_taken_as_resolved": "57%"}, "Tauc gap": {"bar": "missed, with an error in a change of 23%, against a bar of 9% and 39% for predicting no change", "least_change_taken_as_resolved": "26%"}, "mean bond length": {"bar": "missed, with an error in a change of 2.7% among films, against a bar of 2% and 22% for predicting no change", "least_change_taken_as_resolved": "4%"}, "mean coordination number": {"bar": "missed, with an error in a change of 13% (15% among films), against a bar of 10% and 69% for predicting no change", "least_change_taken_as_resolved": "17%"}}}, "atoms_in_the_cell": {"Ge": 18, "La": 8, "O": 66, "Zr": 9}, "density_g_per_cm3": 4.973, "youngs_modulus_gpa": 68.983, "mean_coordination": 5.486, "mean_bond_length_angstrom": 2.107, "formation_energy_ev_per_atom": -2.687, "bulk_modulus_gpa": 56.043, "shear_modulus_gpa": 26.637, "failures": [], "structure_from_the_learned_potential": {"cubic_cell_side_angstrom": 11.309, "positions_angstrom": {"Ge": [[9.706, 3.504, 11.047], [10.133, 3.456, 5.374], [2.255, 3.592, 4.801], [6.923, 7.719, 5.453], [6.988, 3.569, 4.6], [2.933, 0.61, 4.589], [10.054, 0.844, 7.635], [0.266, 5.943, 11.083], [6.109, 0.577, 3.774], [10.338, 8.585, 10.584], [0.75, 9.83, 4.269], [5.421, 7.934, 8.536], [7.963, 6.289, 3.13], [7.459, 11.127, 1.156], [4.272, 7.981, 11.299], [3.126, 3.73, 0.798], [5.596, 3.319, 7.3], [2.138, 6.435, 5.936]], "La": [[0.236, 1.648, 2.309], [3.829, 0.585, 0.73], [0.613, 5.486, 2.878], [6.25, 4.509, 0.662], [8.947, 9.843, 3.58], [8.119, 5.513, 8.267], [2.051, 9.614, 7.973], [0.381, 4.043, 8.029]], "O": [[2.389, 5.123, 1.44], [6.177, 2.299, 3.719], [4.977, 6.282, 8.224], [1.817, 10.74, 5.361], [10.185, 6.819, 10.398], [11.009, 11.046, 3.538], [7.574, 9.378, 1.329], [10.423, 9.159, 0.933], [7.164, 0.327, 10.865], [3.521, 0.01, 7.135], [0.575, 6.429, 5.113], [4.614, 0.03, 4.664], [8.621, 0.462, 2.248], [7.144, 6.101, 10.236], [2.976, 5.239, 4.861], [6.921, 10.683, 7.966], [4.441, 9.264, 8.035], [2.11, 2.323, 0.385], [0.624, 9.056, 10.035], [2.524, 0.657, 2.923], [8.353, 3.015, 5.48], [9.957, 4.945, 6.43], [6.851, 3.422, 8.512], [6.989, 7.656, 3.657], [5.585, 1.513, 7.256], [3.285, 7.3, 10.037], [5.876, 0.103, 2.083], [3.351, 9.288, 0.666], [4.057, 4.434, 10.7], [7.044, 7.872, 7.886], [1.158, 11.205, 0.682], [10.376, 3.455, 3.653], [5.801, 4.128, 5.78], [9.791, 7.565, 7.635], [5.54, 8.682, 5.769], [2.685, 0.096, 9.745], [7.13, 4.729, 3.277], [7.978, 6.358, 1.396], [0.113, 0.27, 8.59], [4.533, 2.883, 1.428], [9.596, 6.545, 3.665], [8.743, 8.981, 9.916], [1.489, 8.923, 2.985], [1.345, 5.221, 9.951], [8.847, 1.418, 8.731], [2.054, 5.66, 7.511], [7.749, 6.211, 5.822], [1.783, 2.429, 8.945], [8.087, 3.309, 0.248], [7.109, 10.966, 4.825], [10.577, 2.151, 6.597], [9.817, 4.2, 9.448], [3.073, 2.165, 5.451], [10.84, 8.859, 5.033], [10.753, 4.653, 0.739], [5.675, 8.571, 10.231], [1.754, 3.304, 3.179], [0.789, 3.796, 5.703], [0.871, 7.091, 0.939], [5.411, 7.057, 0.931], [8.398, 8.693, 5.702], [4.006, 3.629, 7.958], [2.457, 8.078, 6.283], [10.664, 2.036, 11.237], [9.593, 10.697, 6.844], [4.962, 1.469, 9.892]], "Zr": [[8.6, 9.236, 7.788], [0.947, 1.07, 10.274], [5.374, 10.552, 6.594], [3.348, 5.45, 9.137], [6.9, 1.181, 9.074], [1.222, 9.192, 1.018], [3.562, 1.526, 8.48], [9.999, 7.022, 5.704], [7.315, 7.724, 0.062]]}}, "structure_relaxed_by_dft": {"cubic_cell_side_angstrom": 11.277, "positions_angstrom": {"Ge": [[9.686, 3.466, 10.956], [10.101, 3.456, 5.345], [2.293, 3.638, 4.706], [6.883, 7.665, 5.5], [6.953, 3.569, 4.605], [2.886, 0.642, 4.627], [10.007, 0.828, 7.505], [0.579, 5.762, 11.183], [6.028, 0.593, 3.782], [10.415, 8.397, 10.573], [0.735, 9.849, 4.301], [5.451, 7.949, 8.545], [7.931, 6.287, 3.135], [7.437, 11.113, 1.201], [4.262, 7.959, 0.013], [3.048, 3.684, 0.663], [5.559, 3.294, 7.296], [2.187, 6.495, 5.838]], "La": [[0.216, 1.672, 2.25], [3.753, 0.549, 0.734], [0.464, 5.451, 2.94], [6.226, 4.51, 0.669], [8.891, 9.93, 3.742], [8.11, 5.484, 8.292], [2.046, 9.537, 7.984], [0.437, 4.048, 7.947]], "O": [[2.012, 5.01, 1.091], [6.095, 2.317, 3.732], [5.053, 6.29, 8.176], [1.728, 10.804, 5.419], [10.454, 6.649, 10.356], [10.971, 11.054, 3.52], [7.55, 9.366, 1.398], [10.402, 9.064, 0.943], [7.217, 0.315, 10.855], [3.494, 0.023, 7.099], [0.579, 6.488, 5.098], [4.549, 0.018, 4.667], [8.536, 0.539, 2.333], [7.155, 6.106, 10.239], [2.989, 5.302, 4.733], [6.906, 10.661, 7.993], [4.446, 9.272, 8.062], [2.097, 2.242, 0.253], [0.67, 9.09, 10.037], [2.476, 0.696, 2.951], [8.33, 2.978, 5.459], [9.939, 4.939, 6.41], [6.797, 3.426, 8.529], [6.96, 7.636, 3.7], [5.567, 1.5, 7.257], [3.309, 7.296, 9.98], [5.817, 0.124, 2.081], [3.336, 9.265, 0.689], [4.069, 4.453, 10.645], [7.092, 7.888, 7.921], [1.145, 11.174, 0.711], [10.313, 3.466, 3.609], [5.767, 4.134, 5.791], [9.877, 7.627, 7.642], [5.516, 8.641, 5.83], [2.657, 0.026, 9.706], [7.096, 4.723, 3.276], [7.98, 6.357, 1.406], [0.012, 0.09, 8.491], [4.427, 2.968, 1.467], [9.563, 6.497, 3.701], [8.786, 8.813, 9.936], [1.543, 8.946, 3.064], [1.448, 5.145, 9.801], [8.827, 1.41, 8.638], [2.126, 5.699, 7.403], [7.725, 6.165, 5.877], [1.649, 2.273, 8.827], [8.042, 3.289, 0.157], [7.009, 10.977, 4.894], [10.618, 2.141, 6.52], [9.813, 4.101, 9.331], [3.086, 2.231, 5.425], [10.776, 8.878, 5.046], [10.731, 4.541, 0.726], [5.683, 8.573, 10.253], [1.778, 3.378, 3.072], [0.798, 3.861, 5.575], [0.918, 7.107, 1.021], [5.382, 6.999, 0.948], [8.362, 8.641, 5.752], [3.958, 3.6, 7.953], [2.5, 8.141, 6.179], [10.598, 1.951, 11.155], [9.433, 10.723, 6.646], [4.926, 1.443, 9.899]], "Zr": [[8.617, 9.254, 7.812], [0.852, 0.908, 10.186], [5.363, 10.536, 6.599], [3.402, 5.454, 9.034], [6.897, 1.19, 9.091], [1.204, 9.163, 1.106], [3.515, 1.49, 8.479], [9.978, 7.027, 5.734], [7.338, 7.747, 0.089]]}}, "run_times": ["melt and quench on the learned potential PET-MAD-S 1.6 (with VASP's single points, to correct its pressure), 6 runs (98 to 101 atoms): 8,271 to 15,157 s each on 4 vCPUs (AMD EPYC).", "r²SCAN+rVV10 relaxation in VASP, 6 runs (98 to 101 atoms): 642 to 3,474 s each on 16 vCPUs (AMD EPYC, Intel Xeon).", "r²SCAN response to a field in VASP, 4 runs (98 to 101 atoms): 3,065 to 4,583 s each on 16 vCPUs (AMD EPYC, Intel Xeon).", "r²SCAN+rVV10 force constants in VASP, 4 runs (98 to 101 atoms): 1,588 to 3,359 s each on 16 vCPUs (AMD EPYC, Intel Xeon).", "r²SCAN+rVV10 elastic constants in VASP, 6 runs (98 to 101 atoms): 2,602 to 4,430 s each on 16 vCPUs (AMD EPYC, Intel Xeon).", "HSE06 levels in VASP, 4 runs (98 to 101 atoms): 509 to 661 s each on 16 vCPUs (AMD EPYC).", "r²SCAN optical spectrum in VASP, 4 runs (98 to 101 atoms): 817 to 1,579 s each on 16 vCPUs (AMD EPYC, Intel Xeon)."]}